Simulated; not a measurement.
{"formula": "Mg6RhAg5", "space_group": "Immm", "property": "plasma frequency and Fermi velocity", "method": {"name": "r²SCAN", "program": "The DFT code and BoltzTraP2 26.3.1", "known_error": "In our tests on 28 metals, its plasma frequencies missed the measured ones by 13% in the median and were mostly too high, most of all in the magnets Fe and FeSn, at 1.7 and 2.6 times the measured."}, "notes": ["BoltzTraP2 interpolated the bands from 1173 irreducible k-points. The sums over the Fermi surface are at 300 K, without spin–orbit coupling. The plasma frequency is Drude's, unscreened. All electrons are taken to have one mean free path λ, which isn't calculated. Correlations that make electrons heavier are left out."], "values": {"plasma_frequency_eV": 6.28, "rms_fermi_velocity_1e5_m_per_s": 8.91, "resistivity_times_mean_free_path_1e-16_ohm_m2": 11.7, "lowest_plasma_frequency_eV": 5.65, "highest_plasma_frequency_eV": 6.68, "resistivity_times_mean_free_path_along_best_axis_1e-16_ohm_m2": 10.4, "resistivity_times_mean_free_path_along_worst_axis_1e-16_ohm_m2": 13.8}, "structure": {"cell": {"a": 4.607, "b": 6.551, "c": 13.852}, "sites": [["Mg", "4g", 0, 0.2339, 0], ["Mg", "8l", 0, 0.2578, 0.3401], ["Rh", "2b", 0, 0.5, 0.5], ["Ag", "2c", 0.5, 0.5, 0], ["Ag", "4i", 0, 0, 0.1711], ["Ag", "4j", 0.5, 0, 0.3314]], "relaxed_in": "r²SCAN", "starting_structure": "a calculated one from the Alexandria database"}, "ground_state": {"method": "r²SCAN", "program": "dft", "energy_above_hull_meV_per_atom": 10, "magnetic_order": "none"}, "notes_on_the_results": {"notes": ["The plasma frequency is 6.68 eV along b, 6.47 along a and 5.65 along c, with a root mean square of 6.28. On their own k-mesh, these sums have 0.33 states per eV and atom at the Fermi level.", "The resistivity times λ is 10.4 × 10⁻¹⁶ Ω m² along b, 11.2 along a and 13.8 along c, with a harmonic mean of 11.7.", "The remaining notes are on the crystal's structure and ground state.", "The crystal's relaxation began in space group C2/m with 12 atoms in the primitive cell, and ended within 0.03 Å of the higher symmetry of space group Immm."]}, "run_times": {"this_property": ["r²SCAN single point with band energies, 7 runs (12 atoms, 192 k-points): from 9 s (bands at 66 k-points) to 37 s (bands at 1,173 k-points) on 16 vCPUs (AMD EPYC), summing to 2.4 min.", "BoltzTraP2, band interpolation and Boltzmann transport, 4 runs (12 atoms, 6 bands): from 10 s (66 irreducible k-points) to 17 s (1,173 irreducible k-points) on 4 vCPUs (Intel Xeon), summing to 58 s.", "Together these used 42 vCPU-minutes."]}}